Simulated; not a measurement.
{"formula": "FeTi2S4", "space_group": "C2/m", "property": "effective masses", "method": {"name": "HSE06 without spin–orbit coupling or phonons, as the bare bands' conductivity masses, averaged over each edge's carriers at 300 K", "program": "dft"}, "notes": ["HSE06 can open a false gap in a magnetic chalcogenide, pnictide or intermetallic compound of V, Cr, Fe, Co or Ni that is really a metal, or make a real gap far too wide: in one of our tests three times the measured one.", "Coordinates of k are in the reciprocal axes of the conventional cell.", "The remaining notes are on the crystal's structure and ground state.", "Without a U, r²SCAN can turn an insulating sulfide or selenide with moments into a metal, as r²SCAN did GaV₄S₈ in our tests, though most such metals had no gap in HSE06 either.", "r²SCAN can give a metal moments that are too large, or that the real one lacks, and can choose the wrong order.", "r²SCAN puts the magnetic metals Cr, Fe and Co too low in energy beside many of their compounds, so this crystal's energy above the hull may be too high."], "caution": "Some of these results are doubtful; see the notes after them.", "structure": {"cell": {"a": 12.98, "b": 3.441, "c": 5.982, "beta": 117.47}, "sites": [["Fe", "2a", 0, 0, 0], ["Ti", "4i", 0.2553, 0, 0.2391], ["S", "4i", 0.1208, 0, 0.7926], ["S", "4i", 0.3706, 0, 0.7071]], "relaxed_in": "r²SCAN", "starting_structure": "a calculated one from the Materials Project"}, "values": {"electron_mass_mₑ": 0.55, "electron_mass_in_the_lightest_direction_mₑ": 0.32, "electron_mass_in_the_heaviest_direction_mₑ": 1.5, "electron_density_of_states_mass_mₑ": 0.51, "effective_density_of_conduction_states_at_300_K_per_cm3": 9.2e+18, "hole_mass_mₑ": 0.75, "hole_mass_in_the_lightest_direction_mₑ": 0.7, "hole_mass_in_the_heaviest_direction_mₑ": 0.83, "hole_density_of_states_mass_mₑ": 0.89, "effective_density_of_valence_states_at_300_K_per_cm3": 2.1e+19}, "ground_state": {"method": "r²SCAN", "program": "dft", "energy_above_hull_meV_per_atom": 2, "magnetic_order": "ferrimagnetic"}, "notes_on_the_results": {"notes": ["Electrons at 300 K, from the DFT code's levels in HSE06, without spin–orbit coupling, which isn't set up here for magnets. The sums are on a k-mesh of 15,840 points, which is filled where there are carriers. HSE06's levels were found at 724 distinct points, and give a gap of 0.38 eV. Of the electrons, 88% lie in one valley at Γ and 12% in two valleys at the zone-boundary point k = (0.5, 0.5, −0.5), 0.07 eV further from the gap.", "Over all their valleys, the conductivity mass is 0.32 mₑ along b, 0.59 at 4° from a and 1.54 at 4° from the normal to the ab plane, with a harmonic mean of 0.55. The density-of-states mass is 0.51 mₑ, and so the complexity factor is 0.9, which is that mass over the conductivity mass's harmonic mean in all three directions, both unrounded, to the power 3/2. Among the calculated states within 0.1 eV of the edge and the valleys within 0.2 eV, the next band of its spin lies at least 0.46 eV higher at the same wavevector.", "HSE06 can misplace one valley against another by 0.1 eV. The assured values, the least that are left with any one moved that far, though none beyond 0.2 eV is moved towards the edge, are 0.47 mₑ for the density-of-states mass and 0.8 for the complexity factor. With such a move either way, of the farther valleys too, or with none, the conductivity mass is estimated at 0.30 to 0.42 mₑ in whichever direction is then lightest, and 0.72 to 2.55 in the heaviest.", "The electrons' edge is of the majority spin. The density-of-states mass is that of one band with both spins which would hold as many carriers. The masses are averaged over any magnetic domains, with the moments held in their order, which a real crystal may have lost at 300 K.", "Holes at 300 K, from the DFT code's levels in HSE06, without spin–orbit coupling, which isn't set up here for magnets. The sums are on a k-mesh of 11,200 points, which is filled where there are carriers. HSE06's levels were found at 711 distinct points, and give a gap of 0.36 eV. The holes lie in two valleys near k = (1, 0.16, 0).", "Over all their valleys, the conductivity mass is 0.70 mₑ at 2° from the normal to the ab plane, 0.74 at 2° from a and 0.83 along b, with a harmonic mean of 0.75. The density-of-states mass is 0.89 mₑ, and so the complexity factor is 1.3, which is that mass over the conductivity mass's harmonic mean in all three directions, both unrounded, to the power 3/2. Among the calculated states within 0.1 eV of the edge, the next band of its spin lies at least 0.46 eV lower at the same wavevector.", "The holes' edge is of the minority spin. The density-of-states mass is that of one band with both spins which would hold as many carriers. The masses are averaged over any magnetic domains, with the moments held in their order, which a real crystal may have lost at 300 K."], "on_the_method": {"known_error": "We have no test on magnets or on so narrow a gap, and in our tests on 15 crystals without moments and with gaps over 1 eV, HSE06's electron masses were typically 10% from the measured ones, while holes' are less sure."}}, "run_times": {"this_property": ["HSE06 single point with band energies, 69 runs (7 atoms, 135 k-points, spin-polarised): from 75 s (bands at 1 k-point) to 21 min (bands at 27 k-points) on 16 vCPUs, summing to 6.8 h.", "PBEsol+U single point, 3 runs (7 atoms, 36 k-points, spin-polarised): 4 to 12 s each on 4 vCPUs (AMD EPYC), summing to 20 s.", "PBEsol+U search for the lowest filling of the orbitals (7 atoms, 36 k-points, spin-polarised, light settings): 27 s on 4 vCPUs (AMD EPYC).", "Together these used 109 vCPU-hours."]}}